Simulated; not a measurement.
{"formula": "Ca3Ni", "space_group": "Cmcm", "property": "optical response and colour of a metal", "method": {"name": "r²SCAN+rVV10", "program": "dft", "known_error": "In our tests on 21 metals, its reflectance near 633 nm missed the measured one by 4 percentage points in the median, but by 19 to 28 in copper, TiN and AuAl₂, and in an earlier test by 38 in VN."}, "notes": ["The spectrum is that of independent particles, without local fields or spin–orbit coupling. The free electrons' damping isn't calculated, but taken as 0.1 eV. The transitions between bands are smeared by 0.1 eV, and their lifetimes, which would smooth peaks and dips, are left out.", "A reflectance is a flat surface's at normal incidence, and the colour is that of its mirror reflection in daylight. They and ε are means over polarisations. The film is free-standing and has that mean ε, and the sunlight is AM1.5G. The sphere is far smaller than the wavelength, and a value for a range is a mean over photon energy.", "Local fields would change ε most for light polarised perpendicular to its layers.", "The lowest plasmon is taken as the first energy at which ε₁ rises through zero with an ε₂ under 2, or under 5 if that zero is sharp. The strongest peak of energy loss can lie far higher."], "caution": "The crystal's structure or ground state is in some doubt; see the notes after the results.", "values": {"unscreened_plasma_energy_of_free_electrons_eV": 2.64, "least_unscreened_plasma_energy_over_polarisations_eV": 2.15, "polarisation_of_plasmon_and_onset": "along b", "lowest_plasmon_eV": 5.05, "interband_onset_eV": null, "reflectance_percent": {"450 nm": 59, "550 nm": 66, "633 nm": 67, "650 nm": 66}, "permittivity_at_633_nm": {"ε1": -10, "ε2": 12}, "interband_ε2": {"0.5 eV": 77, "0.75 eV": 51, "1 eV": 28, "1.25 eV": 18, "1.5 eV": 15, "2 eV": 11, "3 eV": 4.3, "5 eV": 1.8}, "plasmonic_quality_−ε1/ε2_at_633_nm": 0.82, "colour_CIELAB": {"L*": 85, "a*": 0, "b*": 5, "C*": 5}, "sunlight_absorbed_by_an_opaque_piece_percent": 34, "daylight_through_a_10_nm_film_percent": 42, "width_of_hyperbolic_range_eV": 0.0, "absorption_of_a_small_sphere_in_water_um2_per_um3": {"400 to 700 nm": 38, "700 to 1350 nm": 6.8}, "mean_interband_ε2_from_800_to_2500_nm": 34}, "structure": {"cell": {"a": 3.948, "b": 12.798, "c": 9.519}, "sites": [["Ca", "4c", 0, 0.0849, 0.25], ["Ca", "8f", 0, 0.3518, 0.0695], ["Ni", "4c", 0, 0.7453, 0.25]], "relaxed_in": "r²SCAN+rVV10", "starting_structure": "a calculated one from the Alexandria database"}, "ground_state": {"method": "r²SCAN+rVV10", "program": "dft", "energy_above_hull_meV_per_atom": 54, "magnetic_order": "none"}, "notes_on_the_results": {"notes": ["The free electrons' plasma energy is 2.64 eV (2.5 along a, 3.2 along b and 2.1 along c). The plasmon is given for light polarised along b, where the crystal conducts best. With the transitions between bands, the lowest plasmon lies at 5.05 eV, where that polarisation's ε₁ rises through zero and ε₂, with the free electrons' part, is 1.9. By axis, the lowest plasmons are: 5.07 eV along a, 5.05 eV along b and 7.79 eV (a zero at 0.16 eV is too damped) along c.", "Up to 8 eV, the mean ε₂ of the transitions between bands has a local peak of 2.3 at 5.9 eV. For light polarised along b, the ε₂ of the transitions between bands is already over 1 at 0.3 eV, the lowest energy that is looked at, so no onset is given. A clear window, in which it stays under 1 just above the plasmon, is looked for only where the plasmon lies under 5 eV.", "At 633 nm, depending on the polarisation, it reflects 65% along a, 66% along b and 69% along c, a contrast of 4 points.", "Between 0.5 and 5 eV, a small sphere of it in water absorbs with its most prominent peak at 3.84 eV, where its cross-section for each volume is 150 μm² per μm³ and ε is −2.7 + 2.4i for the polarisation that absorbs most. The sphere's plasmon needs ε₁ near −3.5 and a small ε₂.", "From 5.06 eV to 5.92 eV, ε₁ is negative for one polarisation and positive for another, and that is the widest of several such stretches. But to count as hyperbolic it has to be larger in size than ε₂ in both, and no such range is 0.05 eV wide. Within that stretch it comes nearest at 5.32 eV, where ε is 0.28 + 2.2i along a, −0.04 + 2.2i along b and −0.50 + 1.6i along c.", "The remaining notes are on the crystal's structure and ground state.", "Another structure of this formula, one built by analogy with a form of NiBi₃, in space group Pnma, lies 46 meV per atom below the crystal."]}, "run_times": {"this_property": ["r²SCAN+rVV10 single point with independent-particle optics (8 atoms, 288 k-points, 144-point k-mesh for the optics, 156 bands, k·p interpolation between the k-points): 2.6 min on 4 vCPUs (AMD EPYC)."]}}